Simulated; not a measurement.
{"formula": "Mg2Pd8Al", "space_group": "C2/m", "property": "relaxed structure and formation energy", "method": {"name": "r²SCAN", "program": "dft", "known_error": "On alloys and other crystals with few anions or none in our tests, it missed measured formation enthalpies by 0.05 eV per atom and volumes by 1.5% on average. Its competing phases and elements may have used any of our builds. Put on one zero, their energies agreed within 0.13 meV per atom in nine of ten, but about one magnetic run in fifty ended in another state."}, "notes": ["A learned potential took the relaxation's first steps, and DFT finished it. No distortion of lower symmetry was looked for, except any that an order of spins or orbitals brings, so the crystal may be unstable against one.", "The hull is built from a list of measured and predicted phases of these elements, in the same method. Most of those were relaxed by a learned potential and then loosely by DFT, which in a few left the potential's cell as it was.", "In our tests the cohesive energies of 22 transition metals missed by 0.4 eV per atom on average, and a compound carries its elements' errors in proportion.", "The states at the Fermi level are averaged over about 0.1 eV.", "A label such as Pd1 counts that element's sites, in the structure's order.", "The formation energy is relative to hcp Mg, fcc Pd (ferromagnetic in r²SCAN, unlike the real metal; the moments lower that metal by about 10 meV per Pd atom) and fcc Al.", "Our list of phases has no other structure of this formula, so none was compared."], "values": {"formation_energy_eV_per_atom": -0.537, "energy_above_hull_meV_per_atom": 37, "cohesive_energy_eV_per_atom": 4.16, "band_gap_eV": 0.0, "states_at_fermi_level_per_eV_per_atom": 0.3, "unenhanced_sommerfeld_coefficient_mJ_per_K2_per_mol_of_atoms": 0.71, "density_g_per_cm3": 9.31, "volume_Å3_per_atom": 15.04, "magnetic_order": "none", "dimensions_of_bonding": 3, "is_polar": false, "nearest_neighbours_Å": {"Pd–Al": 2.6, "Mg–Pd": 2.64, "Pd–Pd": 2.7}, "neighbours": {"Mg": "10 Pd at 2.64 to 2.83 Å and 2 Mg at 3.01 Å [cuboctahedron]", "Pd1": "1 Al at 2.68 Å, 8 Pd at 2.75 to 2.90 Å and 3 Mg (2 at 2.78 and 1 at 2.83 Å) [cuboctahedron]", "Pd2": "1 Al at 2.60 Å, 3 Mg (1 at 2.64 and 2 at 2.74 Å) and 8 Pd at 2.72 to 2.94 Å [cuboctahedron]", "Pd3": "7 Pd at 2.70 to 2.77 Å, 3 Mg (1 at 2.71 and 2 at 2.77 Å) and 2 Al at 2.90 Å [cuboctahedron]", "Pd4": "1 Mg at 2.70 Å, 9 Pd at 2.70 to 2.90 Å and 2 Al at 2.72 Å [cuboctahedron]", "Al": "12 Pd at 2.60 to 2.90 Å [cuboctahedron]"}, "shortest_distances_of_other_pairs_Å": {"Mg–Al": 3.94}, "lowest_mixture_of_other_formulas": [{"formula": "MgPd3", "space_group": "I4/mmm", "share_of_atoms": 0.364, "formation_energy_eV_per_atom": -0.471, "structure_is_from": "the Materials Project"}, {"formula": "Mg2Pd5Al", "space_group": "Pbam", "share_of_atoms": 0.364, "formation_energy_eV_per_atom": -0.762, "structure_is_from": "Alexandria"}, {"formula": "Pd5Al", "space_group": "Pnma", "share_of_atoms": 0.273, "formation_energy_eV_per_atom": -0.463, "structure_is_from": "the Materials Project"}], "energy_above_that_mixture_meV_per_atom": 37}, "structure": {"cell": {"a": 13.949, "b": 4.079, "c": 6.005, "beta": 104.47}, "sites": [["Mg", "4i", 0.2801, 0, 0.3459], ["Pd", "4i", 0.093, 0, 0.4481], ["Pd", "4i", 0.1737, 0, 0.9146], ["Pd", "4i", 0.3548, 0, 0.8079], ["Pd", "4i", 0.4616, 0, 0.2635], ["Al", "2a", 0, 0, 0]], "relaxed_in": "r²SCAN", "before_relaxation": {"source": "a calculated one from the Alexandria database", "space_group": "C2/m", "cell": {"a": 14.061, "b": 4.113, "c": 6.081, "beta": 104.75}, "sites": [["Mg", "4i", 0.2803, 0, 0.3458], ["Pd", "4i", 0.0933, 0, 0.4483], ["Pd", "4i", 0.1734, 0, 0.9141], ["Pd", "4i", 0.3546, 0, 0.8078], ["Pd", "4i", 0.4616, 0, 0.2635], ["Al", "2a", 0, 0, 0]]}}, "notes_on_the_results": {"notes": ["No lower state came from starting with parallel spins."]}, "run_times": {"relaxation_and_ground_state": ["The learned potential PET-MAD, first guess at the structure, which DFT may not use (11 atoms): 11 s on 4 vCPUs (AMD EPYC).", "r²SCAN single point, 2 runs (11 atoms): 13 s (200 k-points, light settings) and 17 s (72 k-points, spin-polarised) on 4 vCPUs (AMD EPYC).", "r²SCAN single point, 3 runs (11 atoms): from 7 s to 17 s (both of those: 200 k-points, spin-polarised, light settings) on 16 vCPUs (AMD EPYC), summing to 39 s.", "r²SCAN relaxation (11 atoms, 243 k-points, 5 steps): 14 s on 16 vCPUs (AMD EPYC).", "r²SCAN single point with band energies (11 atoms, 315 k-points, bands at 398 k-points): 14 s on 16 vCPUs (AMD EPYC).", "Together these used 21 vCPU-minutes."]}}